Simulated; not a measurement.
{"formula": "CaAl2O4", "space_group": "P2_1/m", "property": "core-level binding energy in X-ray photoemission", "of": {"line": "O 1s"}, "method": {"name": "HSE06 without the valence electrons' spin–orbit coupling, with a core electron taken out of one atom in a supercell of 112 atoms, and the valence electrons relaxed (ΔSCF)", "program": "dft", "known_error": "In our tests without moments, this calculation in HSE06 missed 25 measured lines of B to Ti by 0.45 eV on average, mostly on the low side."}, "notes": ["The hole leaves the supercell charged. The DFT code adds 0.64 eV for its periodic images, with the electrons' permittivity of 3.1 that it gives in r²SCAN.", "Counted from the valence band's top, an energy tells as much of that top as of the atom's charge, and a spectrum that is counted from the Fermi level would lie higher.", "The sites of O are numbered as the structure lists them, and a value without a site is the mean over its atoms.", "The energies are the calculation's own, with no measured line to set their scale. In the supercell, the DFT code's search for a lower state of the electrons was off. Satellites, vibrations and surfaces are left out.", "The remaining notes are on the crystal's structure and ground state.", "The gap in r²SCAN is typically 20 to 30% too narrow, by our tests."], "values": {"binding_energy_from_the_valence_band_top_eV": 527.09, "binding_energy_from_the_valence_band_top_by_site_eV": {"O1": 526.81, "O2": 527.55, "O3": 526.85, "O4": 527.16}, "counted_from": "the valence band's top"}, "structure": {"cell": {"a": 5.559, "b": 3.761, "c": 7.052, "beta": 101.4}, "sites": [["Ca", "2e", 0.2313, 0.25, 0.4282], ["Al", "2e", 0.3464, 0.25, 0.8712], ["Al", "2e", 0.8442, 0.25, 0.8877], ["O", "2e", 0.0424, 0.25, 0.6969], ["O", "2e", 0.1433, 0.25, 0.0746], ["O", "2e", 0.5568, 0.25, 0.6934], ["O", "2e", 0.6421, 0.25, 0.0715]], "relaxed_in": "r²SCAN", "starting_structure": "a calculated one from the Materials Project"}, "ground_state": {"method": "r²SCAN", "program": "dft", "energy_above_hull_meV_per_atom": 0, "magnetic_order": "none"}, "notes_on_the_results": {"notes": ["The same calculation in plain r²SCAN gives a mean of 528.56 eV. Part of that difference is the core's own, and alike in all of the element's crystals."]}, "run_times": {"this_property": ["HSE06 single point (14 atoms, 32 k-points): 32 s on 16 vCPUs (Intel Xeon).", "r²SCAN DFPT permittivity and Born charges with their ground state (14 atoms, 60 k-points): 47 s on 16 vCPUs (AMD EPYC).", "pydefect, image-charge correction: 2 s on 4 vCPUs (AMD EPYC).", "HSE06 ΔSCF core-level binding energy from a ground state and a spin-polarised core-hole run, 4 runs (112 atoms, 4 k-points): 9.0 to 23 min each on 32 vCPUs (AMD EPYC), summing to 63 min.", "r²SCAN single point (14 atoms, 32 k-points): 2 s on 4 vCPUs (AMD EPYC).", "r²SCAN ΔSCF core-level binding energy from a ground state and a spin-polarised core-hole run, 4 runs (112 atoms, 4 k-points): 48 to 83 s each on 16 vCPUs (AMD EPYC), summing to 4.6 min.", "Together these used 35 vCPU-hours."]}}